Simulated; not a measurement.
{"formula": "Cu2GaAlTe4", "space_group": "I-42m", "property": "Bader charges", "method": {"name": "r²SCAN+rVV10, with Bader's analysis of the density", "program": "our DFT code", "known_error": "In our tests on over 100 crystals, our DFT code's and VASP's mean charges of an element differed by 0.01 e in the median, and by about 0.3 e at most, in perchlorates, where our DFT code's match a calculation with all the electrons."}, "notes": ["A Bader charge is not an oxidation state: in a salt it's usually smaller, and in an alloy it also counts how the atoms share the space.", "Our own script averages the atoms' charges, and gives any maximum of the density on a bond between two like atoms of a non-metal or metalloid to those atoms.", "The values leave out spin–orbit coupling.", "The remaining notes are on the crystal's structure and ground state.", "r²SCAN+rVV10 puts Cu's and Ag's filled d levels too high, so such a compound's gap is typically 0.6 to 1.1 eV too narrow, and can close.", "With spin–orbit coupling a gap in r²SCAN+rVV10 is usually too narrow, so it needn't be nearer the real one than the gap without."], "structure": {"cell": {"a": 5.981, "c": 12.055}, "sites": [["Cu", "4d", 0, 0.5, 0.25], ["Ga", "2a", 0, 0, 0], ["Al", "2b", 0, 0, 0.5], ["Te", "8i", 0.2496, 0.2496, 0.3683]], "relaxed_in": "r²SCAN+rVV10", "starting_structure": "a calculated one from the Alexandria database"}, "values": {"mean_charges_e": {"Cu": 0.2, "Ga": 0.69, "Al": 1.96, "Te": -0.76}, "mean_basin_volumes_Å3": {"Cu": 16.7, "Ga": 18.2, "Al": 8.9, "Te": 38.8}}, "ground_state": {"method": "r²SCAN+rVV10", "program": "our DFT code", "energy_above_hull_meV_per_atom": 9, "magnetic_order": "none"}, "run_times": {"this_property": ["Our DFT code, r²SCAN+rVV10 single point with Bader charges (8 atoms, 200 k-points): 17 s on 4 vCPUs (AMD EPYC)."]}}